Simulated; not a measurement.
{"formula": "BiB3O6", "space_group": "C2", "property": "lattice thermal conductivity", "of": {"temperature_K": 600}, "method": {"name": "the phonons' Boltzmann equation by relaxation times, with three-phonon and isotope scattering, and wave-like tunnelling between branches, on forces from r²SCAN", "program": "The DFT code and phono3py 4.13, with our own scripts for the force constants", "known_error": "In our tests near 300 K, some in PBEsol, crystals that were too anharmonic for this method or had imaginary modes came out at 0.3 to 4 times the measured value."}, "notes": ["Wavevectors q are in the reciprocal axes of the conventional cell.", "The vibrations are calculated without spin–orbit coupling, which can shift them with such heavy atoms.", "The remaining notes are on the crystal's structure and ground state.", "A real form can lie above another if it is made at high pressure or temperature. DFT can also misrank two forms, as r²SCAN puts rutile above anatase, and hcp Co above bcc.", "With spin–orbit coupling a gap in r²SCAN is usually too narrow, so it needn't be nearer the real one than the gap without."], "caution": "Some of these results are doubtful; see the notes after them.", "values": {}, "structure": {"cell": {"a": 7.09, "b": 5.079, "c": 6.546, "beta": 105.24}, "sites": [["Bi", "2a", 0, 0, 0], ["B", "2b", 0, 0.7148, 0.5], ["B", "4c", 0.2485, 0.5587, 0.3051], ["O", "4c", 0.0928, 0.8897, 0.6829], ["O", "4c", 0.1478, 0.5491, 0.4519], ["O", "4c", 0.2084, 0.7034, 0.1227]], "relaxed_in": "r²SCAN", "starting_structure": "a measured one from the Crystallography Open Database"}, "ground_state": {"method": "r²SCAN", "program": "dft", "energy_above_hull_meV_per_atom": 12, "magnetic_order": "none"}, "notes_on_the_results": {"notes": ["The conductivity isn't settled, since the fitted force constants give imaginary phonons, among them a long sound wave of 11i cm⁻¹ at q = (0, 0, 1/12) (in the Brillouin zone of C2), with 63% of its kinetic energy on Bi and 28% on O, which may be the fit's error or a real instability.", "With the imaginary modes simply left out, phono3py gives 3.5 W/(m K) at 600 K, as a mean over directions, with principal values from 1.5 to 6.3. That is by relaxation times and tunnelling, and without four-phonon scattering. It may be far off, and counts as no value. In our test in DFT, five real crystals with modes of up to 110i cm⁻¹ came out at 0.3 to 1.9 times their measured conductivities.", "A separate calculation of its harmonic spectrum, by frozen waves, found no imaginary mode at its own wavevectors.", "The remaining notes are on the crystal's structure and ground state.", "The crystal lies 12 meV per atom above another structure of this formula, one from the Materials Project in space group Pca2_1.", "Without spin–orbit coupling, a wide gap in r²SCAN of an oxide of Bi is typically within about 10% of the measured edge of absorption."]}, "run_times": {"this_property": ["Drawing of randomly displaced supercells: 2 s on 4 vCPUs (AMD EPYC).", "r²SCAN single point, 146 runs: from 3 s (30 atoms, 6 k-points) to 42 s (50 atoms, 6 k-points) on 4 vCPUs, summing to 32 min.", "r²SCAN DFPT permittivity and Born charges with their ground state (10 atoms, 96 k-points, further k-points of its own for the field's response): 12 s on 4 vCPUs (Intel Xeon 6975P-C).", "phono3py, harmonic phonons, after a fit of force constants to given forces (10 atoms, 882 q-points): 91 s on 16 vCPUs (AMD EPYC).", "phono3py, phonon Boltzmann transport by relaxation times with three-phonon scattering, after a fit of force constants to given forces (10 atoms, 882 q-points): 4.8 min on 16 vCPUs (AMD EPYC).", "Together these used 3.8 vCPU-hours."]}}